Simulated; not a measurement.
{"formula": "Ca3SiO5", "space_group": "P6_3mc", "property": "band gap under pressure", "method": {"name": "r²SCAN, from cells of slightly less and more volume with the shape and atoms relaxed, at 0 K", "program": "dft", "known_error": "In our tests of r²SCAN on nine mostly stiff crystals without moments, the gap's dE/d ln V was on average 1.0 eV from the measured one and its dE/dP 7 meV per GPa, though a soft crystal's error per GPa can be many times that."}, "notes": ["The remaining notes are on the crystal's structure and ground state.", "The gap in r²SCAN is typically 20 to 30% too narrow, by our tests."], "structure": {"cell": {"a": 7.193, "c": 5.464}, "sites": [["Ca", "6c", 0.1511, 0.8489, 0], ["Si", "2b", "1/3", "2/3", 0.464], ["O", "2a", 0, 0, 0.2573], ["O", "2b", "1/3", "2/3", 0.161], ["O", "6c", 0.2095, 0.7905, 0.5631]], "relaxed_in": "r²SCAN", "starting_structure": "a calculated one from the Materials Project"}, "values": {"gap_slope_with_pressure_meV_per_GPa": -17.1, "gap_slope_with_log_volume_eV": 1.75, "least_direct_gap_slope_with_log_volume_eV": 1.68, "hydrostatic_bulk_modulus_GPa": 102}, "ground_state": {"method": "r²SCAN", "program": "dft", "energy_above_hull_meV_per_atom": 28, "band_gap_eV": 3.37, "magnetic_order": "none"}, "notes_on_the_results": {"notes": ["With 2% less and more volume (steps of 0.02 in ln V), and the shape and atoms relaxed, the pressure changes by +2.14 and −1.96 GPa, which is a bulk modulus of 102 GPa. Each 1% of volume changes a by 0.24% and c by 0.51%.", "The r²SCAN gap changes by −34 meV when squeezed and by +36 meV when stretched, so dE/d ln V is 1.75 eV and dE/dP is −17.1 meV per GPa.", "The least direct gap changes by −33 meV when squeezed and by +34 meV when stretched, so its dE/d ln V is 1.68 eV and its dE/dP is −16.4 meV per GPa.", "The remaining notes are on the crystal's structure and ground state.", "Another structure of this formula, one from the Materials Project in space group P-1, lies 12 meV per atom below the crystal."]}, "run_times": {"this_property": ["r²SCAN relaxation in a fixed cell, 5 runs (18 atoms, 189 k-points): from 9 s (1 step) to 22 s (5 steps) on 16 vCPUs (AMD EPYC), summing to 75 s.", "r²SCAN single point with band energies, 3 runs (18 atoms, bands at 26 k-points): from 18 s (4×4×4 k-mesh) to 20 s (80 k-points) on 4 vCPUs (AMD EPYC), summing to 57 s.", "Together these used 24 vCPU-minutes."]}}